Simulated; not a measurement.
{"material": "amorphous In₀.₇Er₀.₃O₁.₅ on GaN", "family": "amorphous insulators on GaN and silicon carbide", "design": {"channel": "GaN", "host": "In", "guest": "Er", "share": 0.3, "nitrogen": 0}, "what": "one cell of amorphous In₀.₇Er₀.₃O₁.₅", "formula": "Er13In31O66", "method": "Quenched from the melt with the learned potential PET-MAD, which also gave the vibrations, and relaxed with its cell in r²SCAN (our DFT code). The gap with vibrations is from one snapshot, so its difference from the gap at rest is noisy. A gap is at Γ. It passes over one filled level for every 20 anions, and up to as many empty ones that are spread over fewer than ten atoms. The optical permittivity is from r²SCAN in VASP.", "check_against_measurements": {"summary": "Barriers for holes were compared with 18 photoemission values from three groups, mostly of simple oxides on GaN. A change of insulator within one group's values was 0.63 eV off, against 1.03 eV for predicting no change, but among the metal oxides alone it was hardly better than predicting no change. Barriers for electrons failed the same check (1.6 eV off, no better than no change), and oxynitrides, the interface's own dipole and the other properties are unchecked.", "properties": {"barrier for holes": {"bar": "missed, with an error in a change of 0.63 eV, where 0.5 was allowed and predicting no change gives 1.03", "least_change_taken_as_resolved": "0.65 eV"}}, "failed": {"barrier for electrons": "an error in a change of 1.63 eV, against a bar of 0.50 and 1.60 for predicting no change"}}, "known_limit": "Against 12 measured cases on GaN and SiC, ten of this method's conduction edges were within about 0.8 eV, as often high as low. MgO's was about 3 eV too low, and that of an oxide of Al and Ti 1.5 eV too high. So a change in the barrier for electrons between insulators was no better than predicting none. Where our DFT code holds a lanthanide's 4f shell in the core, it uses pslibrary's PAW files with an added f projector. That projector was set by agreement with VASP, so a repeat in VASP isn't wholly independent.", "caveats": ["The learned potential treated Er as Y. DFT has Er with its 4f shell in the core, so the edges leave out any 4f levels.", "By our own rule, a cell is partly crystallised if its cations' strongest Bragg peak is over half a perfect crystal's. Glassy ones have 0.15 to 0.4 of it, and some lie between.", "The hybrid's gaps of these glasses can miss those of real films by about 2 eV either way. Silica's is 9.9 eV against a measured 8.9 (Afanas'ev and Stesmans, 2000), and MgO's barriers on GaN are 2.3 eV for holes and 0.1 for electrons, against a measured 1.2 and 2.8 (Supardan and colleagues, 2019)."], "quench_ps": 13.8, "partly_crystallised": false, "density_g_cm3": 7.509, "optical_permittivity_zz": 4.219, "gap_ev": {"r2scan": 1.964, "hse06": 2.934, "dielectric_dependent_pbe0": 3.542, "dielectric_dependent_pbe0_with_vibrations": 3.409}, "cations": {"Er": {"anions_around": 6.385, "median_bond_angstrom": 2.266}, "In": {"anions_around": 5.516, "median_bond_angstrom": 2.163}}, "largest_force_left_ev_angstrom": 0.053, "structure_from_learned_potential": {"lattice_angstrom": [[11.557, 0.0, 0.0], [0.0, 11.557, 0.0], [0.0, 0.0, 11.557]], "sites_fractional": [["O", 0.2523, 0.8631, 0.7662], ["O", 0.759, 0.3181, 0.0961], ["O", 0.939, 0.3103, 0.4629], ["In", 0.7895, 0.1373, 0.7121], ["O", 0.1818, 0.9342, 0.9881], ["Er", 0.9817, 0.733, 0.5127], ["O", 0.9327, 0.3971, 0.2301], ["O", 0.8529, 0.608, 0.8735], ["O", 0.4129, 0.0893, 0.8376], ["In", 0.7008, 0.6557, 0.9878], ["O", 0.6018, 0.5378, 0.6608], ["Er", 0.4062, 0.6226, 0.1663], ["O", 0.0222, 0.825, 0.6908], ["O", 0.2411, 0.968, 0.2657], ["In", 0.7627, 0.3149, 0.4406], ["O", 0.9993, 0.7098, 0.1917], ["Er", 0.9565, 0.1124, 0.4824], ["In", 0.891, 0.5669, 0.2651], ["In", 0.4454, 0.4534, 0.6369], ["In", 0.0684, 0.3518, 0.3338], ["In", 0.4974, 0.4109, 0.9788], ["O", 0.843, 0.7007, 0.3804], ["O", 0.1596, 0.6438, 0.8574], ["In", 0.8632, 0.7617, 0.7724], ["O", 0.4369, 0.3757, 0.8064], ["O", 0.2404, 0.7112, 0.0999], ["O", 0.4042, 0.6571, 0.829], ["O", 0.7771, 0.0927, 0.1047], ["O", 0.4283, 0.3796, 0.4734], ["O", 0.9758, 0.9457, 0.1375], ["O", 0.3391, 0.4867, 0.0202], ["In", 0.1941, 0.3478, 0.0662], ["O", 0.7198, 0.9067, 0.2955], ["O", 0.2781, 0.1876, 0.0942], ["O", 0.0362, 0.2212, 0.0483], ["O", 0.4655, 0.9021, 0.9864], ["In", 0.0159, 0.5442, 0.9152], ["In", 0.0756, 0.8055, 0.0596], ["In", 0.4133, 0.9934, 0.3263], ["O", 0.2346, 0.3998, 0.2433], ["In", 0.2871, 0.5069, 0.8431], ["O", 0.5198, 0.8898, 0.7032], ["O", 0.5989, 0.269, 0.3228], ["O", 0.1956, 0.3411, 0.8822], ["O", 0.0614, 0.5509, 0.3663], ["In", 0.696, 0.2004, 0.9759], ["O", 0.9865, 0.9088, 0.4123], ["In", 0.6691, 0.0963, 0.2686], ["In", 0.6008, 0.9052, 0.868], ["O", 0.1437, 0.0703, 0.5213], ["O", 0.371, 0.1758, 0.3641], ["O", 0.8171, 0.1631, 0.3403], ["O", 0.6755, 0.7466, 0.8175], ["In", 0.0898, 0.9546, 0.8159], ["Er", 0.6883, 0.8994, 0.4973], ["O", 0.9671, 0.4117, 0.8072], ["In", 0.5243, 0.2081, 0.4938], ["In", 0.8984, 0.2271, 0.1742], ["Er", 0.3626, 0.9917, 0.6796], ["O", 0.8045, 0.0228, 0.5771], ["O", 0.2665, 0.4501, 0.67], ["O", 0.1773, 0.7553, 0.4966], ["In", 0.1531, 0.5932, 0.2156], ["In", 0.5246, 0.7043, 0.6993], ["O", 0.3824, 0.179, 0.6168], ["In", 0.173, 0.9214, 0.4247], ["O", 0.0522, 0.1721, 0.2913], ["O", 0.5, 0.4519, 0.1815], ["O", 0.955, 0.21, 0.664], ["In", 0.6771, 0.431, 0.1991], ["Er", 0.3222, 0.7888, 0.9361], ["O", 0.7568, 0.5881, 0.1473], ["O", 0.8304, 0.4843, 0.6056], ["Er", 0.2244, 0.54, 0.4926], ["O", 0.7753, 0.2702, 0.8329], ["O", 0.5772, 0.7396, 0.5106], ["O", 0.3141, 0.6151, 0.3347], ["In", 0.89, 0.8496, 0.2684], ["Er", 0.7177, 0.6018, 0.5117], ["In", 0.4035, 0.7461, 0.4422], ["Er", 0.0, 0.4026, 0.6166], ["Er", 0.0257, 0.2287, 0.8491], ["Er", 0.759, 0.451, 0.7809], ["O", 0.7077, 0.0459, 0.8633], ["O", 0.9429, 0.0559, 0.8593], ["O", 0.0737, 0.5867, 0.6096], ["In", 0.4115, 0.3393, 0.2919], ["Er", 0.1339, 0.074, 0.148], ["O", 0.5273, 0.2391, 0.0172], ["O", 0.5242, 0.0286, 0.1813], ["In", 0.5878, 0.8523, 0.1553], ["O", 0.6441, 0.4918, 0.9292], ["O", 0.7199, 0.8472, 0.0282], ["O", 0.5404, 0.6954, 0.0711], ["O", 0.8059, 0.7542, 0.6005], ["Er", 0.4171, 0.0881, 0.0234], ["In", 0.2517, 0.2076, 0.4967], ["O", 0.459, 0.8079, 0.2783], ["O", 0.7334, 0.4767, 0.3662], ["O", 0.3546, 0.9203, 0.4886], ["In", 0.3172, 0.2353, 0.7903], ["O", 0.5697, 0.0393, 0.4308], ["O", 0.1741, 0.1172, 0.777], ["In", 0.1808, 0.7176, 0.6863], ["In", 0.8531, 0.9691, 0.9916], ["O", 0.9587, 0.8283, 0.9192], ["O", 0.0883, 0.5001, 0.07], ["O", 0.1599, 0.3563, 0.4908], ["O", 0.6732, 0.2543, 0.5865], ["O", 0.3676, 0.6438, 0.5901]]}, "structure_after_r2scan": {"lattice_angstrom": [[11.465, 0.028, 0.35], [0.028, 11.631, -0.019], [0.35, -0.019, 11.271]], "sites_fractional": [["O", 0.2493, 0.8619, 0.7569], ["O", 0.7544, 0.3228, 0.1028], ["O", 0.9298, 0.3084, 0.4747], ["In", 0.8097, 0.1314, 0.7417], ["O", 0.1759, 0.9359, 0.9745], ["Er", 0.9905, 0.7315, 0.4894], ["O", 0.9161, 0.3854, 0.2637], ["O", 0.846, 0.6089, 0.842], ["O", 0.4143, 0.0301, 0.8601], ["In", 0.72, 0.6718, 0.9842], ["O", 0.5975, 0.5493, 0.6698], ["Er", 0.4184, 0.612, 0.1454], ["O", 0.0286, 0.8259, 0.6648], ["O", 0.2594, 0.0044, 0.2297], ["In", 0.7579, 0.3372, 0.4221], ["O", 0.0187, 0.7206, 0.1845], ["Er", 0.9399, 0.1165, 0.483], ["In", 0.9396, 0.5564, 0.2332], ["In", 0.4796, 0.4126, 0.6448], ["In", 0.0758, 0.3408, 0.3417], ["In", 0.4991, 0.3912, 0.9836], ["O", 0.8609, 0.6787, 0.362], ["O", 0.1319, 0.6432, 0.8741], ["In", 0.8636, 0.7672, 0.754], ["O", 0.4508, 0.3419, 0.8166], ["O", 0.2621, 0.7214, 0.0906], ["O", 0.3949, 0.6705, 0.8415], ["O", 0.7807, 0.0943, 0.1152], ["O", 0.4105, 0.3986, 0.4733], ["O", 0.9821, 0.9442, 0.127], ["O", 0.3391, 0.4815, 0.0215], ["In", 0.1903, 0.3526, 0.0678], ["O", 0.7143, 0.904, 0.3236], ["O", 0.2693, 0.1778, 0.0265], ["O", 0.0328, 0.2282, 0.043], ["O", 0.4878, 0.876, 0.0139], ["In", 0.9782, 0.5303, 0.9399], ["In", 0.0754, 0.7916, 0.0272], ["In", 0.411, 0.0051, 0.338], ["O", 0.2433, 0.3487, 0.2431], ["In", 0.2792, 0.5175, 0.8545], ["O", 0.5263, 0.8836, 0.6837], ["O", 0.5883, 0.2534, 0.3285], ["O", 0.1955, 0.3478, 0.8749], ["O", 0.0858, 0.5358, 0.3551], ["In", 0.691, 0.1997, 0.9934], ["O", 0.9727, 0.9124, 0.4022], ["In", 0.6727, 0.0882, 0.2851], ["In", 0.5819, 0.9258, 0.8542], ["O", 0.1214, 0.072, 0.5127], ["O", 0.3619, 0.1757, 0.3956], ["O", 0.8086, 0.1688, 0.3539], ["O", 0.6938, 0.7851, 0.8411], ["In", 0.0886, 0.9589, 0.7978], ["Er", 0.6756, 0.8993, 0.5234], ["O", 0.9526, 0.4044, 0.8127], ["In", 0.5193, 0.2025, 0.4999], ["In", 0.8935, 0.2297, 0.1783], ["Er", 0.3652, 0.9838, 0.6677], ["O", 0.7892, 0.0324, 0.594], ["O", 0.307, 0.4766, 0.6785], ["O", 0.171, 0.767, 0.4032], ["In", 0.1777, 0.6603, 0.2522], ["In", 0.4904, 0.6964, 0.6805], ["O", 0.3879, 0.1742, 0.6419], ["In", 0.1572, 0.9457, 0.3882], ["O", 0.0425, 0.1644, 0.2844], ["O", 0.503, 0.4404, 0.171], ["O", 0.9632, 0.2126, 0.6705], ["In", 0.6856, 0.4759, 0.1666], ["Er", 0.3287, 0.82, 0.9352], ["O", 0.8348, 0.5688, 0.0852], ["O", 0.8239, 0.4934, 0.5963], ["Er", 0.2534, 0.5151, 0.4971], ["O", 0.7362, 0.2739, 0.8286], ["O", 0.5649, 0.733, 0.5], ["O", 0.3382, 0.6, 0.3235], ["In", 0.8808, 0.8438, 0.2562], ["Er", 0.7177, 0.6086, 0.4963], ["In", 0.3878, 0.7533, 0.4294], ["Er", 0.9885, 0.4119, 0.6171], ["Er", 0.0404, 0.2378, 0.8444], ["Er", 0.7418, 0.455, 0.7759], ["O", 0.7113, 0.04, 0.8873], ["O", 0.9475, 0.0677, 0.862], ["O", 0.0835, 0.5891, 0.5957], ["In", 0.4185, 0.3321, 0.2984], ["Er", 0.1216, 0.0759, 0.1233], ["O", 0.5127, 0.2158, 0.0267], ["O", 0.5359, 0.0268, 0.1923], ["In", 0.5991, 0.8443, 0.1776], ["O", 0.6398, 0.5003, 0.9452], ["O", 0.7662, 0.828, 0.0892], ["O", 0.5976, 0.6615, 0.135], ["O", 0.8048, 0.7611, 0.5817], ["Er", 0.4129, 0.064, 0.057], ["In", 0.2363, 0.1985, 0.5459], ["O", 0.4405, 0.8242, 0.2719], ["O", 0.7001, 0.4903, 0.3504], ["O", 0.3259, 0.9265, 0.4878], ["In", 0.3282, 0.2081, 0.8373], ["O", 0.5569, 0.0313, 0.4564], ["O", 0.1882, 0.117, 0.7568], ["In", 0.1709, 0.7091, 0.6971], ["In", 0.8523, 0.966, 0.996], ["O", 0.9574, 0.8364, 0.898], ["O", 0.0751, 0.4963, 0.0847], ["O", 0.1557, 0.3515, 0.5138], ["O", 0.6343, 0.3123, 0.5789], ["O", 0.3299, 0.6799, 0.5871]]}, "run_times": ["r²SCAN and HSE06 on the channel's crystal in our DFT code (4 atoms): 11 s on 16 vCPUs (Intel Xeon).", "melt, quench and vibrations of the glass with PET-MAD, 6 runs (110 atoms): 1,863 to 2,086 s each on 4 vCPUs (AMD EPYC).", "r²SCAN relaxation of the glass in our DFT code, 6 runs (110 atoms): 272 to 1,212 s each on 16 vCPUs (Intel Xeon).", "levels of the glass in our DFT code, once with HSE06 and twice with dielectric-dependent PBE0, 6 runs (110 atoms): 610 to 817 s each on 16 vCPUs (Intel Xeon).", "melt and quench of the insulator on the channel with PET-MAD, 10 runs (292 atoms): 490 to 2,083 s each on 16 vCPUs (AMD EPYC, Intel Xeon).", "r²SCAN relaxation of the stack in our DFT code, 10 runs (382 atoms): 544 to 1,823 s each on 16 vCPUs (Intel Xeon)."]}